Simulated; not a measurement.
{"formula": "Co5Pt", "space_group": "P4/mmm", "property": "relaxed structure and formation energy", "method": {"name": "r²SCAN", "program": "dft", "known_error": "On magnetic metals in our tests, it missed measured formation enthalpies by 0.08 eV per atom and volumes by 2% on average. Its competing phases and elements may have used any of our builds. Put on one zero, their energies agreed within 0.13 meV per atom in nine of ten, but about one magnetic run in fifty ended in another state."}, "notes": ["A learned potential took the relaxation's first steps, and DFT finished it. No distortion of lower symmetry was looked for, except any that an order of spins or orbitals brings, so the crystal may be unstable against one.", "The values with spin–orbit coupling rest on a further run, with no atom moved and the spins started along c. All the others leave it out.", "The hull is built from a list of measured and predicted phases of these elements, in the same method. Most of those were relaxed by a learned potential and then loosely by DFT, which in a few left the potential's cell as it was.", "In our tests the cohesive energies of 22 transition metals missed by 0.4 eV per atom on average, and a compound carries its elements' errors in proportion.", "The states at the Fermi level are averaged over about 0.1 eV.", "A label such as Co1 counts that element's sites, in the structure's order.", "The formation energy is relative to ferromagnetic fcc Co (lower in r²SCAN than its usual form) and fcc Pt.", "r²SCAN puts the magnetic metals Cr, Fe and Co too low in energy beside many of their compounds, so one that has been made can seem unstable, most of all where that element is among its competing phases. In our tests, the formation energies of CoSb, Co₂P, Zr₂Co, HfCo₂, FeGe, FeSi and Cr₃Si lay about 0.1 to 0.2 eV per atom above measured ones, but those of Pt's alloys with Cr or Fe (CrPt₃, FePt, FePt₃ and Fe₃Pt) lay about as far below.", "r²SCAN can give a metal moments that are too large, or that the real one lacks, and can choose the wrong order."], "caution": "Some of these results are doubtful; see the notes after them.", "values": {"formation_energy_eV_per_atom": -0.006, "energy_above_hull_meV_per_atom": 73, "cohesive_energy_eV_per_atom": 4.89, "band_gap_eV": 0.0, "states_at_fermi_level_per_eV_per_atom": 0.77, "unenhanced_sommerfeld_coefficient_mJ_per_K2_per_mol_of_atoms": 1.82, "density_g_per_cm3": 11.57, "volume_Å3_per_atom": 11.71, "magnetic_order": "ferromagnetic", "kind_of_order_is_decided_in_this_method": true, "net_moment_μB_per_formula_unit": 9.81, "formation_energy_with_spin_orbit_eV_per_atom": -0.003, "band_gap_with_spin_orbit_eV": 0.0, "states_at_fermi_level_with_spin_orbit_per_eV_per_atom": 0.79, "dimensions_of_bonding": 3, "is_polar": false, "nearest_neighbours_Å": {"Co–Co": 2.45, "Pt–Pt": 2.61}, "neighbours": {"Co1": "12 Co (8 at 2.46 and 4 at 2.61 Å) [cuboctahedron]", "Co2": "8 Co (4 at 2.45 and 4 at 2.61 Å) and 4 Pt at 2.66 Å [cuboctahedron]", "Co3": "12 Co (4 at 2.45, 4 at 2.46 and 4 at 2.61 Å) [cuboctahedron]", "Pt": "4 Pt at 2.61 Å and 8 Co at 2.66 Å [cuboctahedron]"}, "lowest_mixture_of_other_formulas": [{"formula": "Co3Pt", "space_group": "P6_3/mmc", "share_of_atoms": 0.667, "formation_energy_eV_per_atom": -0.117, "structure_is_from": "the Materials Project"}, {"formula": "Co", "share_of_atoms": 0.333}], "energy_above_that_mixture_meV_per_atom": 73}, "structure": {"cell": {"a": 2.612, "c": 10.304}, "sites": [["Co", "1a", 0, 0, 0], ["Co", "2g", 0, 0, 0.3145], ["Co", "2h", 0.5, 0.5, 0.1579], ["Pt", "1d", 0.5, 0.5, 0.5]], "relaxed_in": "r²SCAN", "before_relaxation": {"source": "a calculated one from the Alexandria database", "space_group": "P4/mmm", "cell": {"a": 2.611, "c": 10.425}, "sites": [["Co", "1a", 0, 0, 0], ["Co", "2g", 0, 0, 0.3147], ["Co", "2h", 0.5, 0.5, 0.1585], ["Pt", "1d", 0.5, 0.5, 0.5]]}}, "notes_on_the_results": {"notes": ["Another structure of this formula, one from Alexandria in space group P-62m, lies 26 meV per atom below the crystal. That structure has a formation energy of −0.032 eV per atom and 11.6 Å³ per atom, and is listed with 6 atoms in its primitive cell. On its own mesh of k-points, that structure's gap is zero in r²SCAN."]}, "run_times": {"relaxation_and_ground_state": ["The learned potential PET-OMat, first guess at the structure, which DFT may not use (6 atoms): 10 s on 4 vCPUs (AMD EPYC).", "r²SCAN single point, 22 runs: from 7 s (6 atoms, 243 k-points, spin-polarised) to 1.7 min (12 atoms, 324 k-points, spin-polarised, light settings) on 4 vCPUs (AMD EPYC), summing to 10 min.", "r²SCAN single point, 14 runs (12 atoms, spin-polarised): from 14 s (324 k-points, light settings) to 41 s (392 k-points, light settings) on 16 vCPUs (AMD EPYC), summing to 5.3 min.", "r²SCAN relaxation, 5 runs (spin-polarised): from 11 s (6 atoms, 588 k-points, 7 steps) to 39 s (12 atoms, 784 k-points, 6 steps) on 16 vCPUs (AMD EPYC), summing to 1.9 min.", "r²SCAN single point with band energies (6 atoms, 1,568 k-points, bands at 291 k-points, spin-polarised): 19 s on 16 vCPUs (AMD EPYC).", "r²SCAN single point with density of states (6 atoms, 363 k-points, 2,904-point k-mesh for the density of states, spin-polarised): 27 s on 4 vCPUs (AMD EPYC).", "r²SCAN+SOC single point with density of states (6 atoms, 363 k-points, 2,904-point k-mesh for the density of states): 30 s on 16 vCPUs (AMD EPYC).", "Together these used 2.9 vCPU-hours."]}}